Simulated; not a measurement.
{"guest": "Sb", "face": "RhAl(110)", "about": "Sb in place of Al, from the face inwards. That bears on whether it gathers at the face of a growing film of RhAl, or is buried in it. The face was cut from the crystal with a = 2.99 Å, with Al and Rh outermost.", "method": "Plane-wave PAW DFT in VASP 6.6.1, with its usual datasets at 450 eV. rev-vdW-DF2 made the structures, from the proposals of the learned potential PET-MAD. RPBE, BEEF-vdW and r²SCAN+rVV10 are single points on those, with all lengths scaled to each one's own lattice. The face is an ideal one, in a small cell with no other defect, and energies are electronic unless they say otherwise. The slab is Al36Rh36, 10.7 Å thick with its lowest 24 atoms held, in a cell of 0.76 nm² by 24.1 Å. Its k-mesh is 3×3 for structures and 4×4 shifted for energies, which are extrapolated from a Gaussian smearing of 0.2 eV, and have a dipole correction. The slab's runs have no spin, and each state was tested for a magnet from one start in rev-vdW-DF2. Against rev-vdW-DF2's, lengths are +1.1% in RPBE, +0.7% in BEEF-vdW, -0.5% in r²SCAN+rVV10. The guest is counted from SbH3 less 3/2 H2, in the gas, and the atom that it replaces from solid Al, which needn't be in equilibrium with this compound.", "search": "One Al atom was replaced in each of 3 of its planes. At each site, PET-MAD relaxed 32 starts up to 1.5 Å off the site, and DFT the lowest one or two that stayed within 2.4 Å of it and left the other atoms on theirs. Any structure in which whole planes of the film had slid was set aside, even if lower, since these values are for the unfaulted film. The guest may be lower between the atoms, on top of the face, or where a neighbour has filled the site, none of which is sought here, and nor is any barrier.", "known_errors": ["Our check against measurements, mostly quoted ones, had only lone atoms in pure metals, with no halogen and only two on a lattice site. It added the interstitials' zero-point energies. For the deepest H's energy against the enthalpy of solution in the bulk, in 14 cases (H), rev-vdW-DF2 was off by a mean 0.11 eV (24% of their mean size), and by 21% in the changes between them, which met our mark. The first figure is 42% in RPBE, 52% in BEEF-vdW and 23% in r²SCAN+rVV10. For the face's state against the deepest, beside the enthalpy of segregation, in 15 cases (C, S, Si and H), rev-vdW-DF2 was off by a mean 0.29 eV (23% of their mean size), and by 56% in the changes between them, which missed our mark. The first figure is 25% in RPBE, 25% in BEEF-vdW and 30% in r²SCAN+rVV10. Those on a lattice site were off by 0.70 eV (50%) and 0.75 eV (79%), against measurements that we had marked beforehand as weak.", "In random samples, the differences between a case's states and tops moved by a mean 0.01 eV (1% of their mean size) and at most 0.10 eV, in 174 cases, with two more k-points each way in rev-vdW-DF2. Lone atoms' formation energies then moved by a mean 0.01 eV (1% of their mean size) and at most 0.14 eV, in 171 cases. The Bader charges' grid wasn't tested.", "Our DFT code, a second code with its own datasets, differed on the energies between states and tops by a mean 0.02 eV (1% of their mean size) and at most 0.14 eV, in 122 cases, and in r²SCAN+rVV10 by a mean 0.02 eV (1% of their mean size) and at most 0.15 eV, in 122 cases. It didn't repeat the formation energies.", "On lattice sites, a larger slab moved those differences in rev-vdW-DF2 by a mean 0.11 eV (13% of their mean size) and at most 0.53 eV, in 18 cases, and the formation energies by a mean 0.09 eV (5% of their mean size) and at most 0.59 eV, in 20 cases.", "Between the atoms, a larger slab moved those differences in rev-vdW-DF2 by a mean 0.08 eV (4% of their mean size) and at most 0.37 eV, in 9 cases, and the formation energies by a mean 0.05 eV (4% of their mean size) and at most 0.20 eV, in 9 cases.", "With three times the starts, on the same potential, 1 of 119 states and 1 of 15 tops were new or over 0.05 eV lower."], "sites": [{"site_under_the_outermost_atoms_Å": 0.0, "the_guest_lies": "in the site", "formation_energy_eV": {"rev-vdW-DF2": -1.51, "RPBE": -1.05, "BEEF-vdW": -1.4, "r²SCAN+rVV10": -1.5, "range": "0.46 eV, 34% of their mean size", "signs": "agree"}, "energy_over_that_at_4.3_Å_eV": {"rev-vdW-DF2": -2.84, "RPBE": -2.8, "BEEF-vdW": -2.83, "r²SCAN+rVV10": -3.06, "range": "0.26 eV, 9% of their mean size", "signs": "agree"}, "in_rev-vdW-DF2": {"move_off_the_site_Å": 0.55, "height_over_the_clean_face's_outermost_atoms_Å": 0.55, "nearest_neighbours_Å": {"Rh": [2.69, 2.69, 2.7, 2.7, 3.17, 3.17], "Al": [3.07, 3.07]}, "bader_charge_e": 0.26, "largest_move_of_a_film_atom_Å": 0.06, "it_and_its_neighbours_Å": "Sb 0.00 0.00 0.55; Rh 2.50 -0.68 -0.19; Rh -2.50 0.68 -0.19; Rh 1.53 2.10 -0.19; Rh -1.53 -2.10 -0.19; Al -1.00 2.84 -0.06; Al 1.00 -2.84 -0.06; Rh -0.49 1.40 -2.25; Rh 0.49 -1.40 -2.25"}}, {"site_under_the_outermost_atoms_Å": 2.2, "the_guest_lies": "in the site", "formation_energy_eV": {"rev-vdW-DF2": 0.8, "RPBE": 1.26, "BEEF-vdW": 0.93, "r²SCAN+rVV10": 1.01, "range": "0.46 eV, 46% of their mean size", "signs": "agree"}, "energy_over_that_at_4.3_Å_eV": {"rev-vdW-DF2": -0.54, "RPBE": -0.49, "BEEF-vdW": -0.49, "r²SCAN+rVV10": -0.55, "range": "0.06 eV, 12% of their mean size", "signs": "agree"}, "in_rev-vdW-DF2": {"move_off_the_site_Å": 0.08, "height_over_the_clean_face's_outermost_atoms_Å": -2.11, "nearest_neighbours_Å": {"Rh": [2.54, 2.54, 2.62, 2.62, 2.62, 2.62, 2.69, 2.69], "Al": [3.04, 3.04]}, "bader_charge_e": 0.65, "largest_move_of_a_film_atom_Å": 0.21, "it_and_its_neighbours_Å": "Sb 0.00 0.00 -2.11; Rh 0.51 -1.45 -0.09; Rh -0.51 1.45 -0.09; Rh 1.50 2.14 -2.25; Rh -1.50 -2.14 -2.25; Rh 2.52 -0.72 -2.25; Rh -2.52 0.72 -2.25; Rh -0.50 1.42 -4.34; Rh 0.50 -1.42 -4.34; Al 1.02 -2.87 -2.13; Al -1.02 2.87 -2.13"}}, {"site_under_the_outermost_atoms_Å": 4.3, "the_guest_lies": "in the site", "formation_energy_eV": {"rev-vdW-DF2": 1.34, "RPBE": 1.75, "BEEF-vdW": 1.42, "r²SCAN+rVV10": 1.56, "range": "0.41 eV, 27% of their mean size", "signs": "agree"}, "in_rev-vdW-DF2": {"move_off_the_site_Å": 0.04, "height_over_the_clean_face's_outermost_atoms_Å": -4.27, "nearest_neighbours_Å": {"Rh": [2.58, 2.58, 2.62, 2.62, 2.62, 2.62, 2.64, 2.64], "Al": [3.05, 3.05, 3.08, 3.08, 3.08, 3.08]}, "bader_charge_e": 0.61, "largest_move_of_a_film_atom_Å": 0.12, "it_and_its_neighbours_Å": "Sb 0.00 0.00 -4.27; Rh -0.51 1.43 -2.18; Rh 0.51 -1.43 -2.18; Rh -1.51 -2.14 -4.31; Rh 1.51 2.14 -4.31; Rh -2.52 0.72 -4.31; Rh 2.52 -0.72 -4.31; Rh 0.50 -1.42 -6.43; Rh -0.50 1.42 -6.43; Al 1.02 -2.87 -4.27; Al -1.02 2.87 -4.27; Al 2.03 0.72 -2.07; Al -2.03 -0.72 -2.07; Al 2.03 0.72 -6.47; Al -2.03 -0.72 -6.47"}}], "run_times": ["a search with the learned potential PET-MAD, 4 runs (72 atoms): 42 to 47 s each on 16 vCPUs (AMD EPYC, Intel Xeon).", "rev-vdW-DF2 single point on a slab in our DFT code, 4 runs (72 atoms): 35 to 50 s each on 16 vCPUs (AMD EPYC, Intel Xeon).", "r²SCAN+rVV10 single point on a slab in our DFT code, 4 runs (72 atoms): 123 to 323 s each on 16 vCPUs (AMD EPYC, Intel Xeon)."]}